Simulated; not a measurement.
{"formula": "TlPbVCl6", "space_group": "P312", "property": "relaxed structure and formation energy", "method": {"name": "r²SCAN+U+rVV10 (U = 1 eV on V)", "program": "dft", "known_error": "On oxides and halides with a U in our tests, it missed measured formation enthalpies by 0.03 eV per atom and volumes by 2% on average. Its competing phases and elements may have used any of our builds. Put on one zero, their energies agreed within 0.13 meV per atom in nine of ten, but about one magnetic run in fifty ended in another state."}, "notes": ["A learned potential took the relaxation's first steps, and DFT finished it. No distortion of lower symmetry was looked for, except any that an order of spins or orbitals brings, so the crystal may be unstable against one.", "The values with spin–orbit coupling rest on a further run, with no atom moved and the spins started along c. All the others leave it out. In our tests on four compounds of Pb, formation energies lay 0.12 eV per atom below measured enthalpies on average without the coupling, and 0.03 below with it.", "The hull is built from a list of measured and predicted phases of these elements, in the same method. Most of those were relaxed by a learned potential and then loosely by DFT, which in a few left the potential's cell as it was.", "The energies of the metals with a U, and of O₂, F₂ and Cl₂, each have a shift that is fitted to measured formation enthalpies.", "The formation energy is relative to hcp Tl, fcc Pb, V's fitted energy and Cl₂'s fitted energy.", "Our list of phases has no other structure of this formula, so none was compared.", "In our tests on five chlorides and bromides, the gap in r²SCAN with a U was up to 1.5 eV too narrow.", "r²SCAN+U+rVV10 can choose the wrong magnetic order, or give one to a crystal that really has none."], "caution": "Some of these results are doubtful; see the notes after them.", "values": {"formation_energy_eV_per_atom": -1.339, "energy_above_hull_meV_per_atom": 67, "band_gap_eV": 1.16, "gap_is_direct": false, "least_direct_gap_eV": 1.18, "density_g_per_cm3": 4.15, "volume_Å3_per_atom": 30.0, "magnetic_order": "ferromagnetic", "kind_of_order_is_decided_in_this_method": false, "net_moment_μB_per_formula_unit": 2.0, "formation_energy_with_spin_orbit_eV_per_atom": -1.283, "band_gap_with_spin_orbit_eV": 1.13, "dimensions_of_bonding": 3, "is_polar": false, "nearest_neighbours_Å": {"V–Cl": 2.4, "Pb–Cl": 2.87, "Tl–Cl": 3.14}, "neighbours": {"Tl": "6 Cl at 3.14 Å [TlCl₆ octahedron, angles 82 to 97°]", "Pb": "6 Cl at 2.87 Å [PbCl₆ octahedron, angles 72 to 98°]", "V": "6 Cl at 2.40 Å [VCl₆ octahedron]", "Cl": "1 V at 2.40 Å, 1 Pb at 2.87 Å and 1 Tl at 3.14 Å"}, "lowest_mixture_of_other_formulas": [{"formula": "Tl3V2Cl9", "space_group": "P6_3/mmc", "share_of_atoms": 0.518, "formation_energy_eV_per_atom": -1.391, "structure_is_by_analogy": true}, {"formula": "PbCl2", "space_group": "Pnma", "share_of_atoms": 0.333, "formation_energy_eV_per_atom": -1.389, "structure_is_from": "the Materials Project"}, {"formula": "VCl3", "space_group": "P-1", "share_of_atoms": 0.148, "formation_energy_eV_per_atom": -1.498, "structure_is_from": "the Materials Project"}], "energy_above_that_mixture_meV_per_atom": 67}, "structure": {"cell": {"a": 6.998, "c": 6.367}, "sites": [["Tl", "1a", 0, 0, 0], ["Pb", "1d", "1/3", "2/3", 0.5], ["V", "1f", "2/3", "1/3", 0.5], ["Cl", "6l", 0.3926, 0.0506, 0.7205]], "relaxed_in": "r²SCAN+U+rVV10 (U = 1 eV on V)", "before_relaxation": {"source": "a calculated one from the Alexandria database", "space_group": "P312", "cell": {"a": 7.042, "c": 6.681}, "sites": [["Tl", "1a", 0, 0, 0], ["Pb", "1d", "1/3", "2/3", 0.5], ["V", "1f", "2/3", "1/3", 0.5], ["Cl", "6l", 0.3945, 0.0517, 0.7107]]}}, "notes_on_the_results": {"notes": ["Another state ties with parallel spins, which are shown by convention.", "Through its 6 Cl, Tl shares corners with 6 Pb and 6 V. Through its 6 Cl, Pb shares edges with 3 V, and corners with 6 Tl. Through its 6 Cl, V shares edges with 3 Pb, and corners with 6 Tl.", "The magnetic order is undecided, since the lowest states are too close to rank with confidence.", "The gap depends on the order: in r²SCAN+U+rVV10 and on the same k-points, another state, with opposed spins and no net moment, has a gap that is 0.13 eV wider.", "Occupations of the d shells' natural orbitals, out of 1 for each spin, with U = 1 eV on V: V, majority 0.99 × 2, 0.28 × 2, 0.15 and minority 0.23 × 2, 0.09, 0.07 × 2.", "The electrons with a U may settle in several states, and this is the lowest that a search found in this cell.", "The band gap is indirect, from M to a point near k = (0.67, −0.33, 0.03). Both edges of the gap belong to the majority spin. The least direct gap within one spin lies at M. Here k is in the reciprocal axes of the conventional cell."]}, "run_times": {"relaxation_and_ground_state": ["The learned potential PET-OMat, first guess at the structure, which DFT may not use (9 atoms): 7 s on 4 vCPUs (Intel Xeon).", "r²SCAN+U+rVV10 single point, 7 runs: from 8 s (9 atoms, 4×4×4 k-mesh, light settings) to 27 s (9 atoms, 4×4×4 k-mesh, spin-polarised) on 4 vCPUs (Intel Xeon), summing to 1.7 min.", "r²SCAN+U+rVV10 single point, 3 runs (spin-polarised, light settings): from 10 s (18 atoms, 32 k-points) to 22 s (36 atoms, 16 k-points) on 16 vCPUs (Intel Xeon), summing to 43 s.", "r²SCAN+U+rVV10 search for the lowest filling of the orbitals, 2 runs (9 atoms, 12 k-points, spin-polarised, light settings): 13 to 58 s each on 4 vCPUs (Intel Xeon).", "r²SCAN+U+rVV10 relaxation, 3 runs (spin-polarised): from 6 s (9 atoms, 150 k-points, 2 steps) to 23 s (9 atoms, 4×4×4 k-mesh, 7 steps) on 16 vCPUs, summing to 46 s.", "r²SCAN+U+rVV10 single point with band energies, 2 runs (9 atoms, 150 k-points, spin-polarised): 6 s (bands at 13 k-points) and 15 s (bands at 50 k-points) on 16 vCPUs.", "r²SCAN+U+rVV10 single point with band energies (9 atoms, 3×3×3 k-mesh, bands at 11 k-points, spin-polarised): 17 s on 4 vCPUs (Intel Xeon).", "r²SCAN+U+rVV10+SOC single point with band energies (9 atoms, 3×3×3 k-mesh, bands at 11 k-points): 14 s on 16 vCPUs (Intel Xeon).", "Together these used 46 vCPU-minutes."]}}